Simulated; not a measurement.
{"formula": "Ag3Fe(CN)6", "space_group": "P-31m", "property": "electric field gradients and quadrupole couplings", "method": {"name": "r²SCAN", "program": "dft", "known_error": "In our tests on 74 crystals, none a known magnet or with a U, 83 quadrupole couplings lay typically 10% from the measured ones, but small ones can be far off, and in four salts with nearly degenerate d orbitals Fe's Mössbauer splittings were mostly 1.6 to 3 times too large."}, "notes": ["The gradients are for atoms at rest. Vzz is the tensor's principal value of largest size. A coupling is the size of eQVzz/h, for the isotope's tabulated quadrupole moment Q (Stone, IAEA, INDC(NDS)-0833, 2021).", "The remaining notes are on the crystal's structure and ground state.", "r²SCAN can choose the wrong magnetic order, or give one to a crystal that really has none."], "caution": "The crystal's structure or ground state is in some doubt; see the notes after the results.", "structure": {"cell": {"a": 6.642, "c": 7.526}, "sites": [["Ag", "3f", 0.5, 0, 0], ["Fe", "1b", 0, 0, 0.5], ["C", "6k", 0.2245, 0, 0.3431], ["N", "6k", 0.3471, 0, 0.2334]], "relaxed_in": "r²SCAN", "starting_structure": "a calculated one from the Materials Project"}, "values": {"sites": {"Ag": {"Vzz_1e21_V_per_m2": -25.5, "asymmetry": 0.09}, "Fe": {"Vzz_1e21_V_per_m2": 11.3, "asymmetry": 0.58}, "C": {"Vzz_1e21_V_per_m2": -5.63, "asymmetry": 0.01}, "N": {"Vzz_1e21_V_per_m2": -4.47, "asymmetry": 0.28, "Vzz_axis": "towards a neighbouring C", "isotope": "14N", "quadrupole_coupling_size_MHz": 2.21, "highest_NQR_line_MHz": 1.81}}}, "ground_state": {"method": "r²SCAN", "program": "dft", "energy_above_hull_meV_per_atom": 436, "magnetic_order": "ferromagnetic", "kind_of_order_is_decided_in_this_method": false}, "notes_on_the_results": {"notes": ["By Löwdin's projections, N's p orbital along the axis of Vzz holds 1.45 electrons, and the two across it 1.24 each on average. These counts move charge from anions to cations, so they compare only between sites with like neighbours, and to about 0.03 electron. In our tests such counts followed large changes of a gradient, but not always those of about 10%.", "The gradients are those of the magnetic state, whose order, uneven filling of the orbitals or slight distortion can give a site a gradient or an asymmetry that the structure's symmetry forbids. Where it makes a site's atoms differ, the largest is given. Vzz runs from −4.47 to −4.22 at N. An NQR line leaves out the hyperfine field of that order, which would split it.", "The remaining notes are on the crystal's structure and ground state.", "The magnetic order is undecided, since the lowest states are too close to rank with confidence.", "The gap depends on the order: in r²SCAN and on the same k-points, another state, with opposed spins and no net moment, has a gap that is 0.08 eV wider.", "A distortion to a lower symmetry strains the crystal by up to 1.4% and shifts atoms by up to 0.03 Å, which is averaged out in the structure that is given.", "Without a U, the gap in r²SCAN of a compound with moments on an open d shell can be several times too narrow."]}, "run_times": {"this_property": ["r²SCAN single point with electric field gradients (32 atoms, 75 k-points, spin-polarised): 66 s on 16 vCPUs (AMD EPYC).", "r²SCAN single point (32 atoms, 75 k-points, spin-polarised): 84 s on 16 vCPUs (AMD EPYC).", "Together these used 40 vCPU-minutes."]}}